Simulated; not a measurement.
{"formula": "CaPd4Zn8", "space_group": "I4/mmm", "property": "optical response and colour of a metal", "method": {"name": "r²SCAN", "program": "dft", "known_error": "In our tests on 21 metals, its reflectance near 633 nm missed the measured one by 4 percentage points in the median, but by 19 to 28 in copper, TiN and AuAl₂, and in an earlier test by 38 in VN."}, "notes": ["The spectrum is that of independent particles, without local fields or spin–orbit coupling. The free electrons' damping isn't calculated, but taken as 0.1 eV. The transitions between bands are smeared by 0.1 eV, and their lifetimes, which would smooth peaks and dips, are left out.", "A reflectance is a flat surface's at normal incidence, and the colour is that of its mirror reflection in daylight. They and ε are means over polarisations. The film is free-standing and has that mean ε, and the sunlight is AM1.5G. The sphere is far smaller than the wavelength, and a value for a range is a mean over photon energy.", "The lowest plasmon is taken as the first energy at which ε₁ rises through zero with an ε₂ under 2, or under 5 if that zero is sharp. The strongest peak of energy loss can lie far higher. Over 8 eV ε₁ often grazes zero, so the plasmon can be many eV wide, and another zero could have counted. Its energy hasn't been tested against measurement."], "structure": {"cell": {"a": 8.679, "c": 5.455}, "sites": [["Ca", "2a", 0, 0, 0], ["Pd", "8f", 0.25, 0.25, 0.25], ["Zn", "8i", 0.3462, 0, 0], ["Zn", "8j", 0.2792, 0.5, 0]], "relaxed_in": "r²SCAN", "starting_structure": "a calculated one from the Alexandria database"}, "values": {"unscreened_plasma_energy_of_free_electrons_eV": 6.36, "least_unscreened_plasma_energy_over_polarisations_eV": 4.36, "polarisation_of_plasmon_and_onset": "across c", "lowest_plasmon_eV": 11.0, "interband_onset_eV": null, "reflectance_percent": {"450 nm": 56, "550 nm": 66, "633 nm": 72, "650 nm": 74}, "permittivity_at_633_nm": {"ε1": -11, "ε2": 8.2}, "interband_ε2": {"0.5 eV": 78, "0.75 eV": 35, "1 eV": 27, "1.25 eV": 20, "1.5 eV": 12, "2 eV": 7.9, "3 eV": 7.9, "5 eV": 5.4}, "plasmonic_quality_−ε1/ε2_at_633_nm": 1.4, "colour_CIELAB": {"L*": 85, "a*": 0, "b*": 9, "C*": 9}, "sunlight_absorbed_by_an_opaque_piece_percent": 26, "daylight_through_a_10_nm_film_percent": 41, "width_of_hyperbolic_range_eV": 0.0, "absorption_of_a_small_sphere_in_water_um2_per_um3": {"400 to 700 nm": 26, "700 to 1350 nm": 3.0}, "mean_interband_ε2_from_800_to_2500_nm": 29}, "ground_state": {"method": "r²SCAN", "program": "dft", "energy_above_hull_meV_per_atom": 43, "magnetic_order": "none"}, "notes_on_the_results": {"notes": ["The free electrons' plasma energy is 6.36 eV (7.2 across c and 4.4 along c). The plasmon is given for light polarised across c, where the crystal conducts best. With the transitions between bands, the lowest plasmon lies at 11.00 eV, where that polarisation's ε₁ rises through zero and ε₂, with the free electrons' part, is 1.6.", "Up to 8 eV, the mean ε₂ of the transitions between bands has a local peak of 9.1 at 3.5 eV. For light polarised across c, the ε₂ of the transitions between bands is already over 1 at 0.3 eV, the lowest energy that is looked at, so no onset is given. A clear window, in which it stays under 1 just above the plasmon, is looked for only where the plasmon lies under 5 eV.", "At 633 nm, by axis, ε is −16 + 6.8i across c and −3.0 + 11i along c. Depending on the polarisation, it reflects 83% across c and 50% along c, a contrast of 32 points by the unrounded values.", "The absorption of a small sphere of it in water has no strong, clear peak between 0.5 and 5 eV, but rises to 89 μm² per μm³ by 5 eV. The sphere's plasmon needs ε₁ near −3.5 and a small ε₂.", "From 2.29 eV to 3.39 eV, ε₁ is negative for one polarisation and positive for another, and that is the widest of several such stretches. But to count as hyperbolic it has to be larger in size than ε₂ in both, and no such range is 0.05 eV wide. Within that stretch it comes nearest at 2.68 eV, where ε is −6.5 + 5.1i across c and 2.8 + 12i along c."]}, "run_times": {"this_property": ["r²SCAN single point with independent-particle optics (13 atoms, 320 k-points, 80-point k-mesh for the optics, 179 bands, k·p interpolation between the k-points): 1.9 min on 4 vCPUs (AMD EPYC)."]}}